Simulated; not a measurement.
{"material": "Cd on Ga₂AsP(001)", "family": "semiconductors under one contact", "design": {"semiconductor": "Ga2AsP", "face": "(001)", "contact": "Cd"}, "name": "Cd on Ga₂AsP(001)", "semiconductor": "Ga2AsP", "semiconductor_face": "(001)", "contact": "Cd", "contact_structure": "hcp", "contact_space_group": "P6_3/mmc", "spin": "none, so any magnetic order is left out", "terminating_element": null, "segregated_element": null, "method": "Periodic cells of alternating semiconductor and contact, each with two interfaces and its own orientation of the contact, which takes the strain. The learned potential PET-MAD chose each cell's endings and arrangement. Our DFT code then relaxed all but the semiconductor's middle in r²SCAN (PAW, 480 eV). A barrier joins r²SCAN's Fermi level to the bulk's HSE06 band edges through the electrostatic potential in that middle, with spin–orbit coupling in the valence edge. It and the interface energy are means of the cell's two interfaces. The interface energy is against the bulk semiconductor and the strained contact, whose strain energy is the learned potential's, at the chemical potentials given, which are in the middle of any range that is left free, and against the pure element for any added atoms. That with no reservoir has each cell at the potentials that favour it least, of those that the two crystals allow with the difference between the two mixed elements held as given. A relaxation has settled once its forces are under 0.12 eV/Å and the next step promises under 0.03 eV, or once they are under 0.35 eV/Å and two steps have gained under 0.03 eV.", "check_against_measurements": {"summary": "The calculated electron barriers were compared with 84 published values, for cleanly laid metals and a few silicides on 16 semiconductors, and their difference between two semiconductors under one contact was 0.42 eV off (root mean square), or 0.38 eV without two partly finished cases. Diamond, SiC, GaN and ZnO were then set aside, as their barriers had been 0.6 to 1.2 eV off in separate checks of changing the contact, and on the other eleven it was 0.30 eV off, against 0.58 eV for predicting none, with barriers that were 0.16 eV too low on average, and nearly 0.4 eV on ZnS, ZnTe and CdTe. The difference between two contacts on one III–V crystal was worse than predicting none, and so was that between two nitrides or other such compounds on Si or Ge. On Ge, counting a later comparison, six of the seven contacts that were calculated under 0.35 eV measure 0.49 to 0.60. The ordered alloys, InAs, GaSb, AlSb, AlP, BP, BAs, BeTe, CdSe, the polar faces of CdS, compound contacts on any of these but Si and Ge, hole barriers, interface energies and the effect of changing the face are unchecked.", "properties": {"electron barrier": {"bar": "missed, with an error in a change of 0.42 eV, against a bar of 0.40 and 1.50 for predicting no change, once two partly finished cases are counted", "least_change_taken_as_resolved": "0.45 eV"}}, "failed": {"a barrier's change between two contacts on one III–V crystal": "an error in a change of 0.22 eV, against a bar of 0.40 and 0.17 for predicting no change", "a barrier's change between two nitrides or other such compounds on Si or Ge": "an error in a change of 0.36 eV, against a bar of 0.40 and 0.26 for predicting no change"}}, "notes": ["arsenic's chemical potential is against its layers as r²SCAN relaxed them, which lie much further apart than in grey arsenic", "every interface is clean and at 0 K; the search lets the outer 3 to 4 Å of each crystal mix, which for a reactive metal can take up most or all of the contact, as that may be only 11 Å thick", "the search is short and can miss the lowest arrangement, and the barriers have no image lowering or band bending", "the k-mesh is shifted to leave out the zone's centre, so states at a band's very edge aren't sampled; a negative barrier means that the Fermi level lies in the band, and its size is rough", "VASP supplied the band edges' small steps from the k-mesh to the true extrema, and the spin–orbit shift", "the two mixed elements' chemical potentials differ as the energies of formation of GaAs and GaP do, or as nearly as the contact allows", "Ga₂AsP is an ordered crystal, which stands for the alloy with equal parts"], "caution": "Some of these results are doubtful; see the notes after them.", "electron_barrier_eV": 1.43, "hole_barrier_eV": 0.38, "hse06_band_gap_eV": 1.81, "interface_energy_J_per_m2": 0.67, "interface_energy_with_no_reservoir_J_per_m2": 0.84, "values_are": "means over the cells", "cells_without_a_result": 0, "barrier_standard_error_eV": 0.08, "barrier_standard_error_is": "from the 0.14 eV by which such a contact's cells usually scatter", "chemical_potentials_against_the_elements_eV": {"Ga": -0.44, "As": -0.44, "P": -0.59, "Cd": 0.0}, "cells": [{"contact_face": "(0001)", "contact_strains_percent": [4.2, -2.7], "area_angstrom2": 92.7, "formula": "As30Cd59Ga54P30", "electron_barrier_eV": 1.43, "hole_barrier_eV": 0.38, "interface_energy_J_per_m2": 0.67, "rough_electron_barriers_at_the_semiconductors_upper_and_lower_faces_from_the_field_in_its_middle_eV": [1.3, 1.55], "k_mesh": [4, 4, 1], "largest_force_eV_per_angstrom": 0.037, "relaxation_settled": true, "thickest_mixed_layer_angstrom": 0.0, "contact_atoms": 59, "contact_atoms_over_3.6_angstrom_from_the_semiconductors": 47, "structure_from_the_learned_potential": {"lattice_angstrom": [[7.861, 3.931, 0.0], [-7.861, 7.861, 0.0], [1.41, -1.698, 41.375]], "species": ["Cd", "Cd", "Cd", "Cd", "Cd", "Cd", "Cd", "Cd", "Cd", "Cd", "Cd", "Cd", "Cd", "Cd", "Cd", "Cd", "Cd", "Cd", "P", "P", "P", "P", "P", "P", "Ga", "Ga", "Ga", "Ga", "Ga", "Ga", "As", "As", "As", "As", "As", "As", "Ga", "Ga", "Ga", "Ga", "Ga", "Ga", "P", "P", "P", "P", "P", "P", "Ga", "Ga", "Ga", "Ga", "Ga", "Ga", "As", "As", "As", "As", "As", "As", "Ga", "Ga", "Ga", "Ga", "Ga", "Ga", "P", "P", "P", "P", "P", "P", "Ga", "Ga", "Ga", "Ga", "Ga", "Ga", "As", "As", "As", "As", "As", "As", "Ga", "Ga", "Ga", "Ga", "Ga", "Ga", "P", "P", "P", "P", "P", "P", "Ga", "Ga", "Ga", "Ga", "Ga", "Ga", "As", "As", "As", "As", "As", "As", "Ga", "Ga", "Ga", "Ga", "Ga", "Ga", "P", "P", "P", "P", "P", "P", "Ga", "Ga", "Ga", "Ga", "Ga", "Ga", "As", "As", "As", "As", "As", "As", "Cd", "Cd", "Cd", "Cd", "Cd", "Cd", "Cd", "Cd", "Cd", "Cd", "Cd", "Cd", "Cd", "Cd", "Cd", "Cd", "Cd", "Cd", "Cd", "Cd", "Cd", "Cd", "Cd", "Cd", "Cd", "Cd", "Cd", "Cd", "Cd", "Cd", "Cd", "Cd", "Cd", "Cd", "Cd", "Cd", "Cd", "Cd", "Cd", "Cd", "Cd"], "cartesian_positions_angstrom": [[-1.262, 2.095, -16.818], [1.276, 9.322, -16.793], [1.276, 6.418, -16.783], [-1.304, 5.004, -16.706], [-1.282, 10.952, -16.554], [-3.937, 9.665, -16.419], [-6.566, 8.342, -16.478], [-3.948, 6.714, -16.343], [1.266, 3.514, -16.363], [3.95, 4.748, -16.317], [-1.229, 7.952, -16.19], [3.902, 7.704, -16.135], [-2.105, 5.917, -14.031], [2.141, 5.878, -14.058], [-5.716, 5.898, -14.052], [5.714, 5.89, -14.065], [-2.084, 9.813, -13.994], [2.084, 1.944, -14.005], [-1.965, 3.928, -12.549], [1.965, 7.852, -12.546], [5.889, 3.939, -12.523], [1.984, 3.928, -12.519], [-5.88, 7.84, -12.504], [-1.98, 7.855, -12.476], [0.0, 3.931, -11.213], [-7.862, 7.86, -11.202], [0.012, 7.855, -11.194], [-3.931, 3.927, -11.205], [3.939, 3.927, -11.176], [-3.939, 7.856, -11.15], [0.001, 1.967, -9.75], [0.001, 9.825, -9.743], [0.003, 5.888, -9.744], [3.932, 5.899, -9.739], [-3.932, 5.879, -9.728], [-3.931, 9.828, -9.72], [1.967, 5.895, -8.311], [-1.962, 1.966, -8.314], [-1.961, 5.892, -8.31], [1.96, 1.968, -8.306], [1.963, 9.824, -8.307], [-1.96, 9.825, -8.306], [1.963, 7.859, -6.95], [-5.898, 7.86, -6.951], [5.897, 3.931, -6.952], [-1.963, 3.928, -6.95], [-1.964, 7.858, -6.95], [1.964, 3.931, -6.949], [-3.93, 3.931, -5.61], [-3.93, 7.862, -5.61], [0.0, 0.0, -5.61], [0.0, 3.931, -5.61], [0.0, 7.862, -5.61], [3.93, 3.931, -5.61], [-3.93, 5.896, -4.171], [-3.93, 9.827, -4.171], [0.0, 1.965, -4.171], [0.0, 5.896, -4.171], [0.0, 9.827, -4.171], [3.93, 5.896, -4.171], [1.965, 9.827, -2.731], [1.965, 1.965, -2.731], [5.896, 5.896, -2.731], [-1.965, 5.896, -2.731], [-1.965, 9.827, -2.731], [1.965, 5.896, -2.731], [1.965, 7.862, -1.39], [-5.896, 7.862, -1.39], [5.896, 3.931, -1.39], [-1.965, 3.931, -1.39], [-1.965, 7.862, -1.39], [1.965, 3.931, -1.39], [-3.93, 3.931, -0.048], [-3.93, 7.862, -0.048], [0.0, 0.0, -0.048], [0.0, 3.931, -0.048], [0.0, 7.862, -0.048], [3.93, 3.931, -0.048], [-3.93, 5.896, 1.39], [-3.93, 9.827, 1.39], [0.0, 1.965, 1.39], [0.0, 5.896, 1.39], [0.0, 9.827, 1.39], [3.93, 5.896, 1.39], [1.965, 9.827, 2.83], [1.965, 1.965, 2.83], [5.896, 5.896, 2.83], [-1.965, 5.896, 2.83], [-1.965, 9.827, 2.83], [1.965, 5.896, 2.83], [1.965, 7.862, 4.172], [-5.896, 7.862, 4.172], [5.896, 3.931, 4.172], [-1.965, 3.931, 4.172], [-1.965, 7.862, 4.172], [1.965, 3.931, 4.172], [-3.93, 3.931, 5.513], [-3.93, 7.862, 5.513], [0.0, 0.0, 5.513], [0.0, 3.931, 5.513], [0.0, 7.862, 5.513], [3.93, 3.931, 5.513], [-3.919, 5.879, 6.953], [-3.916, 9.826, 6.955], [-0.014, 1.965, 6.946], [-0.018, 5.908, 6.942], [-0.01, 9.812, 6.944], [3.937, 5.913, 6.952], [1.95, 5.968, 8.358], [1.96, 1.961, 8.364], [1.961, 9.762, 8.364], [-1.963, 1.977, 8.415], [-1.956, 9.827, 8.419], [-1.961, 5.886, 8.423], [1.992, 3.991, 9.627], [-5.929, 7.798, 9.648], [5.924, 3.942, 9.768], [-2.022, 7.856, 9.771], [-1.898, 3.925, 9.794], [1.929, 7.863, 9.804], [3.894, 3.946, 11.025], [-4.04, 7.821, 11.062], [0.15, 3.992, 11.096], [-7.793, 7.818, 11.106], [-3.899, 3.937, 11.11], [-0.097, 7.877, 11.177], [3.327, 1.97, 12.42], [0.77, 1.97, 12.475], [-4.052, 5.886, 12.561], [4.219, 5.871, 12.525], [0.07, 5.898, 12.624], [-0.416, 9.875, 12.62], [-1.526, 1.873, 13.999], [-2.016, 5.647, 14.131], [1.712, 9.645, 14.055], [2.19, 5.97, 14.114], [-2.548, 10.214, 14.175], [1.026, 1.717, 15.484], [0.888, 7.69, 16.244], [-4.284, 7.991, 16.248], [-4.26, 5.019, 16.34], [3.458, 3.069, 16.428], [6.197, 4.337, 16.494], [0.958, 4.646, 16.487], [-1.645, 3.434, 16.473], [-1.64, 9.248, 16.776], [3.622, 6.012, 16.676], [0.926, 10.744, 16.668], [-1.656, 6.371, 16.919], [-2.486, 4.993, 19.507], [0.162, 6.303, 19.35], [-2.507, 7.954, 19.474], [2.718, 1.705, 19.184], [0.112, 3.338, 19.107], [2.74, 7.644, 19.144], [0.146, 9.245, 19.383], [5.33, 3.028, 19.334], [2.732, 4.64, 19.311], [-5.093, 6.648, 19.179], [0.098, 0.427, 19.194], [5.375, 5.983, 19.283], [-1.697, 3.399, 22.162], [0.916, 4.709, 21.948], [-1.66, 6.345, 22.398], [-4.297, 7.987, 22.072], [0.965, 1.769, 21.921], [3.582, 6.02, 22.002], [0.92, 7.649, 22.036], [-1.687, 9.31, 22.21], [3.581, 3.05, 22.114], [-4.302, 5.056, 21.982], [0.961, 10.607, 22.021], [6.168, 4.4, 22.047]]}, "structure_relaxed_in_r2scan": {"lattice_angstrom": [[7.861, 3.931, 0.0], [-7.861, 7.861, 0.0], [1.402, -1.719, 41.077]], "species": ["Cd", "Cd", "Cd", "Cd", "Cd", "Cd", "Cd", "Cd", "Cd", "Cd", "Cd", "Cd", "Cd", "Cd", "Cd", "Cd", "Cd", "Cd", "P", "P", "P", "P", "P", "P", "Ga", "Ga", "Ga", "Ga", "Ga", "Ga", "As", "As", "As", "As", "As", "As", "Ga", "Ga", "Ga", "Ga", "Ga", "Ga", "P", "P", "P", "P", "P", "P", "Ga", "Ga", "Ga", "Ga", "Ga", "Ga", "As", "As", "As", "As", "As", "As", "Ga", "Ga", "Ga", "Ga", "Ga", "Ga", "P", "P", "P", "P", "P", "P", "Ga", "Ga", "Ga", "Ga", "Ga", "Ga", "As", "As", "As", "As", "As", "As", "Ga", "Ga", "Ga", "Ga", "Ga", "Ga", "P", "P", "P", "P", "P", "P", "Ga", "Ga", "Ga", "Ga", "Ga", "Ga", "As", "As", "As", "As", "As", "As", "Ga", "Ga", "Ga", "Ga", "Ga", "Ga", "P", "P", "P", "P", "P", "P", "Ga", "Ga", "Ga", "Ga", "Ga", "Ga", "As", "As", "As", "As", "As", "As", "Cd", "Cd", "Cd", "Cd", "Cd", "Cd", "Cd", "Cd", "Cd", "Cd", "Cd", "Cd", "Cd", "Cd", "Cd", "Cd", "Cd", "Cd", "Cd", "Cd", "Cd", "Cd", "Cd", "Cd", "Cd", "Cd", "Cd", "Cd", "Cd", "Cd", "Cd", "Cd", "Cd", "Cd", "Cd", "Cd", "Cd", "Cd", "Cd", "Cd", "Cd"], "cartesian_positions_angstrom": [[-1.23, 2.106, -16.693], [1.286, 9.324, -16.747], [1.28, 6.443, -16.715], [-1.292, 5.018, -16.694], [-1.263, 10.979, -16.52], [-3.926, 9.688, -16.352], [-6.553, 8.34, -16.476], [-3.955, 6.75, -16.293], [1.31, 3.514, -16.414], [3.96, 4.775, -16.285], [-1.272, 7.985, -16.246], [3.899, 7.745, -16.014], [-2.163, 5.902, -14.033], [2.241, 5.877, -14.024], [-5.658, 5.917, -14.007], [5.587, 5.888, -13.998], [-2.078, 9.822, -13.978], [2.055, 1.958, -14.0], [-1.974, 3.936, -12.515], [1.968, 7.858, -12.528], [5.886, 3.936, -12.485], [1.976, 3.931, -12.497], [-5.894, 7.862, -12.483], [-1.977, 7.847, -12.482], [-0.003, 3.932, -11.208], [-7.867, 7.863, -11.188], [0.005, 7.852, -11.204], [-3.936, 3.938, -11.188], [3.931, 3.913, -11.163], [-3.938, 7.868, -11.161], [-0.002, 1.971, -9.741], [0.0, 9.82, -9.744], [0.002, 5.892, -9.743], [3.928, 5.899, -9.736], [-3.934, 5.893, -9.725], [-3.931, 9.824, -9.709], [1.965, 5.895, -8.302], [-1.966, 1.967, -8.303], [-1.963, 5.895, -8.302], [1.955, 1.965, -8.293], [1.959, 9.824, -8.298], [-1.956, 9.824, -8.294], [1.963, 7.859, -6.95], [-5.899, 7.86, -6.95], [5.898, 3.932, -6.952], [-1.964, 3.931, -6.951], [-1.963, 7.859, -6.95], [1.964, 3.932, -6.949], [-3.93, 3.931, -5.61], [-3.93, 7.862, -5.61], [0.0, 0.0, -5.61], [0.0, 3.931, -5.61], [0.0, 7.862, -5.61], [3.93, 3.931, -5.61], [-3.93, 5.896, -4.171], [-3.93, 9.827, -4.171], [0.0, 1.965, -4.171], [0.0, 5.896, -4.171], [0.0, 9.827, -4.171], [3.93, 5.896, -4.171], [1.965, 9.827, -2.731], [1.965, 1.965, -2.731], [5.896, 5.896, -2.731], [-1.965, 5.896, -2.731], [-1.965, 9.827, -2.731], [1.965, 5.896, -2.731], [1.965, 7.862, -1.39], [-5.896, 7.862, -1.39], [5.896, 3.931, -1.39], [-1.965, 3.931, -1.39], [-1.965, 7.862, -1.39], [1.965, 3.931, -1.39], [-3.93, 3.931, -0.048], [-3.93, 7.862, -0.048], [0.0, 0.0, -0.048], [0.0, 3.931, -0.048], [0.0, 7.862, -0.048], [3.93, 3.931, -0.048], [-3.93, 5.896, 1.39], [-3.93, 9.827, 1.39], [0.0, 1.965, 1.39], [0.0, 5.896, 1.39], [0.0, 9.827, 1.39], [3.93, 5.896, 1.39], [1.965, 9.827, 2.83], [1.965, 1.965, 2.83], [5.896, 5.896, 2.83], [-1.965, 5.896, 2.83], [-1.965, 9.827, 2.83], [1.965, 5.896, 2.83], [1.965, 7.862, 4.172], [-5.896, 7.862, 4.172], [5.896, 3.931, 4.172], [-1.965, 3.931, 4.172], [-1.965, 7.862, 4.172], [1.965, 3.931, 4.172], [-3.93, 3.931, 5.513], [-3.93, 7.862, 5.513], [0.0, 0.0, 5.513], [0.0, 3.931, 5.513], [0.0, 7.862, 5.513], [3.93, 3.931, 5.513], [-3.921, 5.88, 6.964], [-3.918, 9.826, 6.967], [-0.013, 1.965, 6.956], [-0.019, 5.905, 6.948], [-0.01, 9.814, 6.952], [3.935, 5.911, 6.963], [1.946, 5.959, 8.37], [1.958, 1.953, 8.382], [1.958, 9.761, 8.379], [-1.965, 1.976, 8.424], [-1.953, 9.824, 8.428], [-1.96, 5.879, 8.428], [1.982, 3.984, 9.647], [-5.93, 7.793, 9.675], [5.928, 3.941, 9.777], [-2.015, 7.848, 9.775], [-1.903, 3.922, 9.807], [1.922, 7.857, 9.812], [3.899, 3.93, 11.017], [-4.025, 7.809, 11.067], [0.141, 3.975, 11.12], [-7.8, 7.832, 11.132], [-3.909, 3.937, 11.108], [-0.1, 7.874, 11.182], [3.339, 1.961, 12.411], [0.789, 1.966, 12.51], [-4.071, 5.876, 12.57], [4.162, 5.861, 12.508], [0.066, 5.894, 12.63], [-0.415, 9.868, 12.622], [-1.593, 1.838, 14.004], [-2.032, 5.555, 14.128], [1.694, 9.601, 14.097], [2.174, 5.993, 14.159], [-2.561, 10.231, 14.195], [1.019, 1.79, 15.476], [0.933, 7.696, 16.354], [-4.261, 8.022, 16.228], [-4.244, 5.034, 16.355], [3.482, 3.079, 16.502], [6.243, 4.341, 16.517], [0.966, 4.639, 16.498], [-1.621, 3.437, 16.483], [-1.614, 9.26, 16.793], [3.628, 6.032, 16.695], [0.976, 10.782, 16.705], [-1.659, 6.402, 16.876], [-2.512, 5.028, 19.403], [0.162, 6.304, 19.262], [-2.53, 7.965, 19.421], [2.693, 1.721, 19.188], [0.104, 3.36, 19.123], [2.726, 7.673, 19.128], [0.124, 9.24, 19.298], [5.324, 3.034, 19.285], [2.715, 4.657, 19.247], [-5.123, 6.673, 19.176], [0.085, 0.453, 19.167], [5.369, 5.999, 19.21], [-1.708, 3.412, 21.962], [0.907, 4.734, 21.812], [-1.675, 6.354, 22.186], [-4.294, 8.005, 21.947], [0.96, 1.775, 21.79], [3.588, 6.031, 21.838], [0.898, 7.663, 21.886], [-1.686, 9.334, 22.072], [3.584, 3.073, 21.934], [-4.309, 5.07, 21.841], [0.95, 10.622, 21.861], [6.173, 4.423, 21.923]]}}, {"contact_face": "(0001)", "contact_strains_percent": [-0.8, -4.5], "area_angstrom2": 108.1, "formula": "As35Cd80Ga61P28", "electron_barrier_eV": 1.33, "hole_barrier_eV": 0.48, "interface_energy_J_per_m2": 0.68, "rough_electron_barriers_at_the_semiconductors_upper_and_lower_faces_from_the_field_in_its_middle_eV": [1.44, 1.22], "k_mesh": [4, 2, 1], "largest_force_eV_per_angstrom": 0.089, "relaxation_settled": true, "thickest_mixed_layer_angstrom": 0.0, "contact_atoms": 80, "contact_atoms_over_3.6_angstrom_from_the_semiconductors": 61, "structure_from_the_learned_potential": {"lattice_angstrom": [[3.93, 7.861, 0.0], [-11.791, 3.931, 0.0], [-0.714, 3.872, 41.815]], "species": ["Cd", "Cd", "Cd", "Cd", "Cd", "Cd", "Cd", "Cd", "Cd", "Cd", "Cd", "Cd", "Cd", "Cd", "Cd", "Cd", "Cd", "Cd", "Cd", "Cd", "Cd", "Cd", "Cd", "Cd", "Cd", "Cd", "Cd", "Cd", "Cd", "Ga", "Ga", "Ga", "Ga", "Ga", "As", "As", "As", "As", "As", "As", "As", "Ga", "Ga", "Ga", "Ga", "Ga", "Ga", "Ga", "P", "P", "P", "P", "P", "P", "P", "Ga", "Ga", "Ga", "Ga", "Ga", "Ga", "Ga", "As", "As", "As", "As", "As", "As", "As", "Ga", "Ga", "Ga", "Ga", "Ga", "Ga", "Ga", "P", "P", "P", "P", "P", "P", "P", "Ga", "Ga", "Ga", "Ga", "Ga", "Ga", "Ga", "As", "As", "As", "As", "As", "As", "As", "Ga", "Ga", "Ga", "Ga", "Ga", "Ga", "Ga", "P", "P", "P", "P", "P", "P", "P", "Ga", "Ga", "Ga", "Ga", "Ga", "Ga", "Ga", "As", "As", "As", "As", "As", "As", "As", "Ga", "Ga", "Ga", "Ga", "Ga", "Ga", "Ga", "P", "P", "P", "P", "P", "P", "P", "Ga", "Ga", "Ga", "Ga", "Ga", "Ga", "Ga", "As", "As", "As", "As", "As", "As", "As", "Cd", "Cd", "Cd", "Cd", "Cd", "Cd", "Cd", "Cd", "Cd", "Cd", "Cd", "Cd", "Cd", "Cd", "Cd", "Cd", "Cd", "Cd", "Cd", "Cd", "Cd", "Cd", "Cd", "Cd", "Cd", "Cd", "Cd", "Cd", "Cd", "Cd", "Cd", "Cd", "Cd", "Cd", "Cd", "Cd", "Cd", "Cd", "Cd", "Cd", "Cd", "Cd", "Cd", "Cd", "Cd", "Cd", "Cd", "Cd", "Cd", "Cd", "Cd"], "cartesian_positions_angstrom": [[-1.691, 8.142, -16.789], [-4.384, 3.04, -16.446], [-4.599, 7.845, -16.756], [-7.569, 7.684, -16.626], [1.338, 3.552, -16.404], [-1.526, 3.315, -16.259], [-8.898, 5.09, -15.96], [-7.242, 2.653, -16.175], [0.114, 0.83, -16.637], [1.178, 8.456, -16.363], [-5.96, 5.442, -15.73], [-6.155, 10.186, -15.852], [2.798, 6.209, -15.369], [-0.153, 5.944, -15.483], [-3.063, 5.715, -15.343], [-5.852, 3.295, -13.608], [-3.181, 2.249, -13.716], [-7.807, 6.049, -13.357], [1.698, 4.258, -13.481], [-1.489, 7.86, -13.555], [-0.292, 1.908, -13.594], [-9.94, 3.912, -13.283], [-4.147, 9.318, -13.382], [-7.028, 8.876, -13.269], [-4.858, 6.475, -13.03], [-1.467, 4.643, -12.989], [1.535, 7.371, -12.857], [-3.976, 3.927, -11.482], [-7.684, 3.912, -11.409], [3.799, 7.893, -11.346], [0.48, 3.942, -11.05], [-8.618, 7.903, -11.052], [-3.192, 7.832, -11.031], [-0.548, 7.796, -10.971], [-7.881, 9.89, -9.825], [-3.902, 5.878, -9.767], [-7.892, 5.946, -9.787], [-3.866, 9.796, -9.763], [-3.959, 1.953, -9.768], [0.006, 1.922, -9.778], [-0.003, 5.855, -9.646], [-5.874, 9.789, -8.367], [-5.903, 5.971, -8.349], [-1.989, 1.948, -8.344], [-9.816, 5.846, -8.298], [-5.878, 1.994, -8.269], [1.999, 5.942, -8.265], [-1.995, 5.837, -8.242], [-9.826, 3.887, -6.972], [1.966, 3.921, -6.974], [-5.898, 3.981, -6.973], [-5.901, 7.88, -6.957], [1.974, 7.884, -6.94], [-1.972, 3.879, -6.94], [-1.964, 7.855, -6.952], [-7.861, 3.931, -5.61], [-7.861, 7.862, -5.61], [-3.93, 3.931, -5.61], [-3.93, 7.862, -5.61], [0.0, 0.0, -5.61], [0.0, 3.931, -5.61], [0.0, 7.862, -5.61], [-7.861, 5.896, -4.171], [-7.861, 9.827, -4.171], [-3.93, 5.896, -4.171], [-3.93, 9.827, -4.171], [0.0, 1.965, -4.171], [0.0, 5.896, -4.171], [-3.93, 1.965, -4.171], [-9.826, 5.896, -2.731], [1.965, 5.896, -2.731], [-5.896, 5.896, -2.731], [-5.896, 9.827, -2.731], [-1.965, 1.965, -2.731], [-1.965, 5.896, -2.731], [-1.965, 9.827, -2.731], [-9.826, 3.931, -1.39], [1.965, 3.931, -1.39], [-5.896, 3.931, -1.39], [-5.896, 7.862, -1.39], [1.965, 7.862, -1.39], [-1.965, 3.931, -1.39], [-1.965, 7.862, -1.39], [-7.861, 3.931, -0.048], [-7.861, 7.862, -0.048], [-3.93, 3.931, -0.048], [-3.93, 7.862, -0.048], [0.0, 0.0, -0.048], [0.0, 3.931, -0.048], [0.0, 7.862, -0.048], [-7.861, 5.896, 1.39], [-7.861, 9.827, 1.39], [-3.93, 5.896, 1.39], [-3.93, 9.827, 1.39], [0.0, 1.965, 1.39], [0.0, 5.896, 1.39], [-3.93, 1.965, 1.39], [-9.826, 5.896, 2.83], [1.965, 5.896, 2.83], [-5.896, 5.896, 2.83], [-5.896, 9.827, 2.83], [-1.965, 1.965, 2.83], [-1.965, 5.896, 2.83], [-1.965, 9.827, 2.83], [-9.826, 3.931, 4.172], [1.965, 3.931, 4.172], [-5.896, 3.931, 4.172], [-5.896, 7.862, 4.172], [1.965, 7.862, 4.172], [-1.965, 3.931, 4.172], [-1.965, 7.862, 4.172], [-7.861, 3.931, 5.513], [-7.861, 7.862, 5.513], [-3.93, 3.931, 5.513], [-3.93, 7.862, 5.513], [0.0, 0.0, 5.513], [0.0, 3.931, 5.513], [0.0, 7.862, 5.513], [-7.854, 5.897, 6.968], [-7.856, 9.811, 6.945], [-3.94, 5.907, 6.94], [-3.951, 9.83, 6.965], [0.032, 1.962, 6.946], [0.005, 5.896, 6.916], [-3.956, 1.968, 6.945], [-1.96, 1.962, 8.334], [-1.955, 5.957, 8.337], [1.957, 5.819, 8.356], [-9.81, 5.887, 8.436], [-5.917, 1.99, 8.415], [-5.883, 5.906, 8.419], [-5.918, 9.833, 8.428], [-1.974, 3.98, 9.61], [1.984, 7.802, 9.616], [-9.855, 3.93, 9.803], [-1.943, 7.876, 9.746], [1.926, 3.914, 9.8], [-5.902, 3.946, 9.78], [-5.886, 7.867, 9.78], [3.831, 7.84, 11.099], [-0.131, 3.968, 11.086], [-3.856, 3.954, 11.03], [0.093, 7.831, 11.013], [-3.899, 7.853, 11.14], [-7.875, 3.902, 11.166], [-7.859, 7.886, 11.138], [-0.76, 1.966, 12.494], [-3.292, 1.951, 12.379], [-0.011, 5.925, 12.519], [-7.675, 9.856, 12.569], [-4.068, 5.861, 12.539], [-3.537, 9.8, 12.607], [-8.205, 5.92, 12.574], [-5.602, 10.167, 14.109], [-6.139, 5.569, 14.073], [2.039, 5.675, 14.022], [-2.035, 5.902, 14.09], [-5.31, 2.194, 14.102], [-10.021, 6.212, 14.394], [-7.971, 3.89, 16.086], [-3.491, 1.654, 16.553], [-8.116, 8.718, 16.304], [-3.747, 6.74, 16.438], [-6.937, 11.582, 16.359], [-5.047, 4.063, 16.314], [-0.908, 1.841, 15.28], [0.706, 4.375, 16.278], [-0.821, 6.906, 16.647], [-2.124, 4.19, 16.518], [-5.337, 9.104, 17.082], [2.045, 7.182, 16.683], [-2.466, 9.318, 17.086], [-6.609, 6.43, 17.032], [-9.525, 6.144, 17.448], [2.239, 4.701, 19.19], [-0.449, -0.413, 19.232], [0.62, 7.123, 19.581], [-2.25, 6.852, 19.553], [0.862, 2.144, 20.252], [-2.016, 1.911, 20.16], [-4.898, 1.632, 20.143], [-3.87, 9.241, 20.125], [-6.796, 8.975, 20.068], [-0.659, 4.382, 19.135], [-3.572, 4.15, 19.102], [-6.482, 3.906, 19.049], [-9.378, 3.657, 19.138], [-5.11, 6.585, 19.703], [-7.985, 6.279, 20.069], [-8.228, 8.972, 23.006], [-6.904, 11.505, 22.08], [2.013, 7.473, 22.42], [-0.834, 7.146, 22.612], [-9.482, 6.293, 22.99], [-0.555, 2.177, 23.237], [-3.468, 1.994, 23.393], [-2.424, 9.531, 23.23], [-5.323, 9.243, 23.152], [0.805, 4.758, 22.054], [-2.103, 4.459, 22.288], [-4.966, 4.149, 21.982], [-7.908, 3.878, 22.032], [-3.696, 6.876, 22.521], [-6.576, 6.526, 22.714]]}, "structure_relaxed_in_r2scan": {"lattice_angstrom": [[3.93, 7.861, 0.0], [-11.791, 3.931, 0.0], [-0.759, 3.937, 41.755]], "species": ["Cd", "Cd", "Cd", "Cd", "Cd", "Cd", "Cd", "Cd", "Cd", "Cd", "Cd", "Cd", "Cd", "Cd", "Cd", "Cd", "Cd", "Cd", "Cd", "Cd", "Cd", "Cd", "Cd", "Cd", "Cd", "Cd", "Cd", "Cd", "Cd", "Ga", "Ga", "Ga", "Ga", "Ga", "As", "As", "As", "As", "As", "As", "As", "Ga", "Ga", "Ga", "Ga", "Ga", "Ga", "Ga", "P", "P", "P", "P", "P", "P", "P", "Ga", "Ga", "Ga", "Ga", "Ga", "Ga", "Ga", "As", "As", "As", "As", "As", "As", "As", "Ga", "Ga", "Ga", "Ga", "Ga", "Ga", "Ga", "P", "P", "P", "P", "P", "P", "P", "Ga", "Ga", "Ga", "Ga", "Ga", "Ga", "Ga", "As", "As", "As", "As", "As", "As", "As", "Ga", "Ga", "Ga", "Ga", "Ga", "Ga", "Ga", "P", "P", "P", "P", "P", "P", "P", "Ga", "Ga", "Ga", "Ga", "Ga", "Ga", "Ga", "As", "As", "As", "As", "As", "As", "As", "Ga", "Ga", "Ga", "Ga", "Ga", "Ga", "Ga", "P", "P", "P", "P", "P", "P", "P", "Ga", "Ga", "Ga", "Ga", "Ga", "Ga", "Ga", "As", "As", "As", "As", "As", "As", "As", "Cd", "Cd", "Cd", "Cd", "Cd", "Cd", "Cd", "Cd", "Cd", "Cd", "Cd", "Cd", "Cd", "Cd", "Cd", "Cd", "Cd", "Cd", "Cd", "Cd", "Cd", "Cd", "Cd", "Cd", "Cd", "Cd", "Cd", "Cd", "Cd", "Cd", "Cd", "Cd", "Cd", "Cd", "Cd", "Cd", "Cd", "Cd", "Cd", "Cd", "Cd", "Cd", "Cd", "Cd", "Cd", "Cd", "Cd", "Cd", "Cd", "Cd", "Cd"], "cartesian_positions_angstrom": [[-1.701, 8.131, -16.761], [-4.39, 3.047, -16.431], [-4.6, 7.844, -16.77], [-7.549, 7.687, -16.584], [1.348, 3.564, -16.414], [-1.528, 3.32, -16.297], [-8.922, 5.102, -15.904], [-7.234, 2.661, -16.158], [0.102, 0.851, -16.712], [1.176, 8.47, -16.322], [-5.944, 5.456, -15.689], [-6.146, 10.209, -15.834], [2.799, 6.234, -15.379], [-0.138, 5.943, -15.472], [-3.033, 5.735, -15.379], [-5.878, 3.355, -13.554], [-3.191, 2.253, -13.7], [-7.83, 6.082, -13.32], [1.689, 4.325, -13.468], [-1.516, 7.865, -13.526], [-0.306, 1.902, -13.648], [-9.914, 3.937, -13.25], [-4.154, 9.339, -13.329], [-7.053, 8.925, -13.227], [-4.822, 6.477, -13.044], [-1.456, 4.654, -12.983], [1.524, 7.364, -12.856], [-3.945, 3.913, -11.468], [-7.71, 3.909, -11.368], [3.777, 7.875, -11.358], [0.491, 3.932, -11.05], [-8.635, 7.905, -11.037], [-3.168, 7.845, -11.014], [-0.526, 7.82, -10.975], [-7.881, 9.889, -9.814], [-3.918, 5.887, -9.776], [-7.883, 5.963, -9.775], [-3.879, 9.789, -9.733], [-3.951, 1.953, -9.734], [0.003, 1.914, -9.794], [-0.002, 5.859, -9.661], [-5.882, 9.786, -8.351], [-5.899, 5.967, -8.338], [-1.976, 1.948, -8.334], [-9.825, 5.842, -8.304], [-5.88, 1.999, -8.255], [1.995, 5.942, -8.262], [-1.996, 5.836, -8.254], [-9.827, 3.89, -6.971], [1.966, 3.92, -6.975], [-5.898, 3.984, -6.966], [-5.9, 7.874, -6.951], [1.975, 7.887, -6.935], [-1.97, 3.885, -6.94], [-1.965, 7.852, -6.951], [-7.861, 3.931, -5.61], [-7.861, 7.862, -5.61], [-3.93, 3.931, -5.61], [-3.93, 7.862, -5.61], [0.0, 0.0, -5.61], [0.0, 3.931, -5.61], [0.0, 7.862, -5.61], [-7.861, 5.896, -4.171], [-7.861, 9.827, -4.171], [-3.93, 5.896, -4.171], [-3.93, 9.827, -4.171], [0.0, 1.965, -4.171], [0.0, 5.896, -4.171], [-3.93, 1.965, -4.171], [-9.826, 5.896, -2.731], [1.965, 5.896, -2.731], [-5.896, 5.896, -2.731], [-5.896, 9.827, -2.731], [-1.965, 1.965, -2.731], [-1.965, 5.896, -2.731], [-1.965, 9.827, -2.731], [-9.826, 3.931, -1.39], [1.965, 3.931, -1.39], [-5.896, 3.931, -1.39], [-5.896, 7.862, -1.39], [1.965, 7.862, -1.39], [-1.965, 3.931, -1.39], [-1.965, 7.862, -1.39], [-7.861, 3.931, -0.048], [-7.861, 7.862, -0.048], [-3.93, 3.931, -0.048], [-3.93, 7.862, -0.048], [0.0, 0.0, -0.048], [0.0, 3.931, -0.048], [0.0, 7.862, -0.048], [-7.861, 5.896, 1.39], [-7.861, 9.827, 1.39], [-3.93, 5.896, 1.39], [-3.93, 9.827, 1.39], [0.0, 1.965, 1.39], [0.0, 5.896, 1.39], [-3.93, 1.965, 1.39], [-9.826, 5.896, 2.83], [1.965, 5.896, 2.83], [-5.896, 5.896, 2.83], [-5.896, 9.827, 2.83], [-1.965, 1.965, 2.83], [-1.965, 5.896, 2.83], [-1.965, 9.827, 2.83], [-9.826, 3.931, 4.172], [1.965, 3.931, 4.172], [-5.896, 3.931, 4.172], [-5.896, 7.862, 4.172], [1.965, 7.862, 4.172], [-1.965, 3.931, 4.172], [-1.965, 7.862, 4.172], [-7.861, 3.931, 5.513], [-7.861, 7.862, 5.513], [-3.93, 3.931, 5.513], [-3.93, 7.862, 5.513], [0.0, 0.0, 5.513], [0.0, 3.931, 5.513], [0.0, 7.862, 5.513], [-7.858, 5.898, 6.974], [-7.858, 9.811, 6.948], [-3.942, 5.906, 6.944], [-3.952, 9.831, 6.971], [0.027, 1.965, 6.953], [0.004, 5.896, 6.923], [-3.952, 1.967, 6.953], [-1.961, 1.962, 8.35], [-1.957, 5.954, 8.343], [1.956, 5.816, 8.364], [-9.815, 5.886, 8.442], [-5.918, 1.987, 8.416], [-5.884, 5.908, 8.419], [-5.924, 9.83, 8.432], [-1.971, 3.983, 9.624], [1.982, 7.8, 9.62], [-9.861, 3.926, 9.804], [-1.954, 7.874, 9.749], [1.925, 3.911, 9.807], [-5.906, 3.95, 9.776], [-5.888, 7.865, 9.784], [3.824, 7.842, 11.104], [-0.128, 3.963, 11.097], [-3.866, 3.954, 11.026], [0.08, 7.837, 10.996], [-3.906, 7.85, 11.142], [-7.879, 3.904, 11.154], [-7.859, 7.886, 11.139], [-0.792, 1.964, 12.494], [-3.307, 1.947, 12.357], [-0.012, 5.936, 12.509], [-7.672, 9.854, 12.572], [-4.066, 5.862, 12.546], [-3.559, 9.809, 12.602], [-8.193, 5.912, 12.566], [-5.61, 10.178, 14.136], [-6.14, 5.536, 14.092], [2.026, 5.614, 14.016], [-2.022, 5.972, 14.11], [-5.331, 2.248, 14.08], [-9.991, 6.185, 14.412], [-7.948, 3.856, 16.139], [-3.51, 1.618, 16.368], [-8.095, 8.693, 16.228], [-3.738, 6.751, 16.421], [-6.925, 11.589, 16.39], [-5.029, 4.054, 16.344], [-0.889, 1.834, 15.248], [0.724, 4.347, 16.287], [-0.819, 6.882, 16.731], [-2.119, 4.163, 16.484], [-5.341, 9.105, 17.078], [2.058, 7.182, 16.681], [-2.443, 9.313, 17.167], [-6.573, 6.441, 17.028], [-9.466, 6.138, 17.446], [2.264, 4.693, 19.116], [-0.446, -0.412, 19.23], [0.633, 7.119, 19.59], [-2.248, 6.869, 19.535], [0.86, 2.146, 20.201], [-2.013, 1.908, 20.159], [-4.888, 1.636, 20.178], [-3.876, 9.237, 20.149], [-6.808, 8.98, 20.092], [-0.649, 4.398, 19.097], [-3.561, 4.143, 19.094], [-6.474, 3.894, 19.046], [-9.382, 3.657, 19.131], [-5.112, 6.576, 19.719], [-7.978, 6.274, 20.075], [-8.256, 8.985, 23.0], [-6.915, 11.51, 22.064], [1.992, 7.484, 22.422], [-0.846, 7.16, 22.535], [-9.486, 6.303, 22.914], [-0.558, 2.197, 23.173], [-3.47, 2.018, 23.383], [-2.43, 9.558, 23.212], [-5.342, 9.251, 23.097], [0.802, 4.767, 21.946], [-2.11, 4.47, 22.262], [-4.968, 4.151, 21.973], [-7.91, 3.873, 21.995], [-3.697, 6.888, 22.485], [-6.578, 6.528, 22.713]]}}, {"contact_face": "(10-10)", "contact_strains_percent": [-3.8, -6.3], "area_angstrom2": 61.8, "formula": "As20Cd32Ga36P20", "electron_barrier_eV": 1.54, "hole_barrier_eV": 0.27, "interface_energy_J_per_m2": 0.66, "rough_electron_barriers_at_the_semiconductors_upper_and_lower_faces_from_the_field_in_its_middle_eV": [1.47, 1.61], "k_mesh": [4, 4, 1], "largest_force_eV_per_angstrom": 0.036, "relaxation_settled": true, "thickest_mixed_layer_angstrom": 0.0, "contact_atoms": 32, "contact_atoms_over_3.6_angstrom_from_the_semiconductors": 24, "structure_from_the_learned_potential": {"lattice_angstrom": [[7.861, 0.0, 0.0], [0.0, 7.861, 0.0], [1.229, 4.125, 38.543]], "species": ["Cd", "Cd", "Cd", "Cd", "Cd", "Cd", "Cd", "Cd", "Cd", "Cd", "Cd", "Cd", "P", "P", "P", "P", "Ga", "Ga", "Ga", "Ga", "As", "As", "As", "As", "Ga", "Ga", "Ga", "Ga", "P", "P", "P", "P", "Ga", "Ga", "Ga", "Ga", "As", "As", "As", "As", "Ga", "Ga", "Ga", "Ga", "P", "P", "P", "P", "Ga", "Ga", "Ga", "Ga", "As", "As", "As", "As", "Ga", "Ga", "Ga", "Ga", "P", "P", "P", "P", "Ga", "Ga", "Ga", "Ga", "As", "As", "As", "As", "Ga", "Ga", "Ga", "Ga", "P", "P", "P", "P", "Ga", "Ga", "Ga", "Ga", "As", "As", "As", "As", "Cd", "Cd", "Cd", "Cd", "Cd", "Cd", "Cd", "Cd", "Cd", "Cd", "Cd", "Cd", "Cd", "Cd", "Cd", "Cd", "Cd", "Cd", "Cd", "Cd"], "cartesian_positions_angstrom": [[2.457, 7.656, -16.411], [6.387, 3.725, -16.412], [3.724, 2.442, -16.441], [7.654, 6.373, -16.441], [5.319, 0.11, -16.315], [4.044, 5.306, -16.321], [0.114, 1.376, -16.322], [1.388, 4.041, -16.315], [5.912, 1.962, -14.054], [1.981, 5.893, -14.053], [5.854, 5.895, -14.046], [1.923, 1.964, -14.046], [1.97, 7.855, -12.522], [5.9, 3.924, -12.521], [5.9, -0.001, -12.515], [1.97, 3.93, -12.514], [0.006, 7.854, -11.191], [3.933, 7.86, -11.191], [0.003, 3.93, -11.19], [3.937, 3.924, -11.189], [0.001, 5.893, -9.734], [0.002, 1.961, -9.739], [3.931, 1.96, -9.735], [3.933, 5.894, -9.738], [1.968, 5.894, -8.309], [5.899, 1.965, -8.31], [5.896, 5.895, -8.308], [1.966, 1.965, -8.309], [5.896, -0.001, -6.95], [5.896, 3.928, -6.949], [1.966, 7.86, -6.951], [1.965, 3.929, -6.948], [0.0, 0.0, -5.61], [7.861, 3.931, -5.61], [3.93, 7.862, -5.61], [3.93, 3.931, -5.61], [0.0, 1.965, -4.171], [0.0, 5.896, -4.171], [3.93, 1.965, -4.171], [3.93, 5.896, -4.171], [5.896, 1.965, -2.731], [5.896, 5.896, -2.731], [1.965, 1.965, -2.731], [1.965, 5.896, -2.731], [5.896, 0.0, -1.39], [5.896, 3.931, -1.39], [1.965, 7.862, -1.39], [1.965, 3.931, -1.39], [0.0, 0.0, -0.048], [7.861, 3.931, -0.048], [3.93, 7.862, -0.048], [3.93, 3.931, -0.048], [0.0, 1.965, 1.39], [0.0, 5.896, 1.39], [3.93, 1.965, 1.39], [3.93, 5.896, 1.39], [5.896, 1.965, 2.83], [5.896, 5.896, 2.83], [1.965, 1.965, 2.83], [1.965, 5.896, 2.83], [5.896, 0.0, 4.172], [5.896, 3.931, 4.172], [1.965, 7.862, 4.172], [1.965, 3.931, 4.172], [0.0, 0.0, 5.513], [7.861, 3.931, 5.513], [3.93, 7.862, 5.513], [3.93, 3.931, 5.513], [-0.001, 1.965, 6.944], [-0.0, 5.895, 6.95], [3.929, 1.965, 6.949], [3.928, 5.895, 6.944], [1.96, 1.961, 8.39], [5.899, 1.97, 8.39], [5.89, 5.892, 8.39], [1.969, 5.902, 8.392], [1.964, 3.93, 9.724], [5.894, 7.861, 9.724], [5.895, 3.93, 9.74], [1.964, 0.001, 9.743], [3.942, 0.021, 11.096], [0.011, 3.952, 11.096], [3.918, 3.916, 11.095], [7.847, 7.846, 11.097], [3.925, 5.898, 12.493], [7.856, 1.967, 12.493], [0.001, 5.898, 12.569], [3.931, 1.968, 12.569], [5.853, 5.786, 14.183], [1.922, 1.855, 14.183], [5.934, 2.063, 14.194], [2.003, 5.993, 14.194], [5.915, 3.922, 16.561], [1.984, -0.008, 16.561], [3.936, 5.871, 16.539], [0.006, 1.94, 16.539], [6.966, 6.925, 16.655], [3.036, 2.994, 16.655], [4.868, 0.886, 16.68], [0.938, 4.816, 16.68], [3.177, 7.042, 19.356], [1.238, 1.175, 19.352], [5.169, 5.106, 19.352], [7.107, 3.112, 19.356], [4.166, 2.179, 19.399], [2.177, 4.12, 19.461], [6.107, 0.19, 19.46], [0.236, 6.11, 19.398]]}, "structure_relaxed_in_r2scan": {"lattice_angstrom": [[7.861, 0.0, 0.0], [0.0, 7.861, 0.0], [1.059, 3.926, 38.806]], "species": ["Cd", "Cd", "Cd", "Cd", "Cd", "Cd", "Cd", "Cd", "Cd", "Cd", "Cd", "Cd", "P", "P", "P", "P", "Ga", "Ga", "Ga", "Ga", "As", "As", "As", "As", "Ga", "Ga", "Ga", "Ga", "P", "P", "P", "P", "Ga", "Ga", "Ga", "Ga", "As", "As", "As", "As", "Ga", "Ga", "Ga", "Ga", "P", "P", "P", "P", "Ga", "Ga", "Ga", "Ga", "As", "As", "As", "As", "Ga", "Ga", "Ga", "Ga", "P", "P", "P", "P", "Ga", "Ga", "Ga", "Ga", "As", "As", "As", "As", "Ga", "Ga", "Ga", "Ga", "P", "P", "P", "P", "Ga", "Ga", "Ga", "Ga", "As", "As", "As", "As", "Cd", "Cd", "Cd", "Cd", "Cd", "Cd", "Cd", "Cd", "Cd", "Cd", "Cd", "Cd", "Cd", "Cd", "Cd", "Cd", "Cd", "Cd", "Cd", "Cd"], "cartesian_positions_angstrom": [[2.44, 7.626, -16.401], [6.37, 3.695, -16.402], [3.696, 2.436, -16.463], [7.626, 6.367, -16.463], [5.292, 0.108, -16.267], [4.048, 5.293, -16.342], [0.118, 1.362, -16.343], [1.362, 4.039, -16.266], [5.879, 1.966, -14.036], [1.948, 5.896, -14.036], [5.834, 5.887, -14.026], [1.903, 1.957, -14.026], [1.978, 7.853, -12.522], [5.908, 3.922, -12.522], [5.898, 0.0, -12.525], [1.967, 3.931, -12.524], [0.009, 7.857, -11.205], [3.938, 7.862, -11.196], [0.008, 3.931, -11.195], [3.94, 3.926, -11.204], [0.002, 5.896, -9.747], [0.004, 1.962, -9.75], [3.932, 1.965, -9.747], [3.935, 5.893, -9.75], [1.969, 5.895, -8.307], [5.899, 1.964, -8.307], [5.897, 5.894, -8.304], [1.967, 1.964, -8.305], [5.895, -0.001, -6.957], [5.897, 3.929, -6.957], [1.966, 7.86, -6.957], [1.965, 3.93, -6.957], [0.0, 0.0, -5.61], [7.861, 3.931, -5.61], [3.93, 7.862, -5.61], [3.93, 3.931, -5.61], [0.0, 1.965, -4.171], [0.0, 5.896, -4.171], [3.93, 1.965, -4.171], [3.93, 5.896, -4.171], [5.896, 1.965, -2.731], [5.896, 5.896, -2.731], [1.965, 1.965, -2.731], [1.965, 5.896, -2.731], [5.896, 0.0, -1.39], [5.896, 3.931, -1.39], [1.965, 7.862, -1.39], [1.965, 3.931, -1.39], [0.0, 0.0, -0.048], [7.861, 3.931, -0.048], [3.93, 7.862, -0.048], [3.93, 3.931, -0.048], [0.0, 1.965, 1.39], [0.0, 5.896, 1.39], [3.93, 1.965, 1.39], [3.93, 5.896, 1.39], [5.896, 1.965, 2.83], [5.896, 5.896, 2.83], [1.965, 1.965, 2.83], [1.965, 5.896, 2.83], [5.896, 0.0, 4.172], [5.896, 3.931, 4.172], [1.965, 7.862, 4.172], [1.965, 3.931, 4.172], [0.0, 0.0, 5.513], [7.861, 3.931, 5.513], [3.93, 7.862, 5.513], [3.93, 3.931, 5.513], [-0.001, 1.965, 6.952], [0.0, 5.896, 6.956], [3.93, 1.965, 6.956], [3.929, 5.896, 6.952], [1.962, 1.958, 8.396], [5.898, 1.97, 8.398], [5.892, 5.889, 8.396], [1.968, 5.901, 8.398], [1.964, 3.929, 9.727], [5.895, 7.86, 9.727], [5.895, 3.931, 9.749], [1.965, 0.0, 9.75], [3.945, 0.01, 11.092], [0.014, 3.941, 11.092], [3.915, 3.916, 11.091], [7.845, 7.846, 11.091], [3.921, 5.893, 12.492], [7.852, 1.962, 12.492], [0.009, 5.895, 12.539], [3.94, 1.964, 12.539], [5.878, 5.777, 14.132], [1.948, 1.846, 14.132], [5.914, 2.084, 14.165], [1.984, 6.015, 14.165], [5.94, 3.945, 16.582], [2.01, 0.014, 16.582], [3.979, 5.915, 16.429], [0.049, 1.984, 16.428], [6.993, 6.947, 16.609], [3.062, 3.016, 16.61], [4.909, 0.928, 16.703], [0.979, 4.859, 16.703], [3.194, 7.072, 19.448], [1.207, 1.156, 19.483], [5.137, 5.087, 19.483], [7.124, 3.142, 19.447], [4.202, 2.194, 19.469], [2.159, 4.079, 19.619], [6.089, 0.148, 19.619], [0.272, 6.125, 19.469]]}}], "notes_on_the_results": {"notes": ["in cells 1 and 3 the two interfaces together are rich in the semiconductor's anions, as the search could choose among a face's endings and add atoms; a real contact with fewer to draw on could have another barrier", "the search could add or remove atoms at the chemical potentials given, as if from a reservoir, and the interface energy includes what that gained; had the two crystals been their only source, with pure elements left over or the alloy's proportions shifted, the same cells would give 0.84 J/m², or less if those elements reacted in turn", "in cell 2 the thin contact has sheared, changed its structure or lost its order, as most atoms in its middle have left its crystal's sites, and the interface energy includes what that gained", "along (001) this ordered alloy is a stack of pure planes, and the search tried only three of each face's four endings, so which parent compound's layer meets the contact, and a surplus of up to a plane, may come from that limit or from only a slight preference"]}, "run_times": ["structure search with the learned potential PET-MAD, 3 runs (108 to 204 atoms): 529 to 1,186 s each on 16 vCPUs (AMD EPYC).", "r²SCAN relaxation in our DFT code, 2 runs (108 to 173 atoms): 153 to 447 s each on 16 vCPUs (AMD EPYC).", "r²SCAN single point in our DFT code (173 atoms): 1,459 s on 60 vCPUs (Intel Xeon).", "r²SCAN relaxation in our DFT code (204 atoms): 483 s on 60 vCPUs (AMD EPYC).", "r²SCAN single point in our DFT code (204 atoms): 330 s on 60 vCPUs (Intel Xeon).", "r²SCAN single point in our DFT code (108 atoms): 186 s on 16 vCPUs (AMD EPYC)."]}